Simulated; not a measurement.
{"formula": "Ca2Cu2Ga", "space_group": "Immm", "property": "plasma frequency and Fermi velocity", "method": {"name": "r²SCAN", "program": "The DFT code and BoltzTraP2 26.3.1", "known_error": "In our tests on 28 metals, its plasma frequencies missed the measured ones by 13% in the median and were mostly too high, most of all in the magnets Fe and FeSn, at 1.7 and 2.6 times the measured."}, "notes": ["BoltzTraP2 interpolated the bands from 908 irreducible k-points. The sums over the Fermi surface are at 300 K, without spin–orbit coupling. The plasma frequency is Drude's, unscreened. All electrons are taken to have one mean free path λ, which isn't calculated. Correlations that make electrons heavier are left out."], "structure": {"cell": {"a": 4.264, "b": 5.359, "c": 8.97}, "sites": [["Ca", "4i", 0, 0, 0.3058], ["Cu", "4g", 0, 0.2529, 0], ["Ga", "2b", 0, 0.5, 0.5]], "relaxed_in": "r²SCAN", "starting_structure": "a calculated one from the Materials Project"}, "values": {"plasma_frequency_eV": 4.43, "rms_fermi_velocity_1e5_m_per_s": 6.15, "resistivity_times_mean_free_path_1e-16_ohm_m2": 16.7, "lowest_plasma_frequency_eV": 2.68, "highest_plasma_frequency_eV": 5.81, "resistivity_times_mean_free_path_along_best_axis_1e-16_ohm_m2": 10.8, "resistivity_times_mean_free_path_along_worst_axis_1e-16_ohm_m2": 37.7}, "ground_state": {"method": "r²SCAN", "program": "dft", "energy_above_hull_meV_per_atom": 0, "magnetic_order": "none"}, "notes_on_the_results": {"notes": ["The plasma frequency is 5.81 eV along a, 4.25 along b and 2.68 along c, with a root mean square of 4.43.", "The resistivity times λ is 10.8 × 10⁻¹⁶ Ω m² along a, 16.4 along b and 37.7 along c, with a harmonic mean of 16.7."]}, "run_times": {"this_property": ["r²SCAN single point with band energies, 4 runs (5 atoms, 480 k-points): from 10 s (bands at 130 k-points) to 22 s (bands at 320 k-points) on 4 vCPUs (AMD EPYC), summing to 63 s.", "r²SCAN single point with band energies (5 atoms, 480 k-points, bands at 908 k-points): 25 s on 16 vCPUs (Intel Xeon).", "BoltzTraP2, band interpolation and Boltzmann transport, 3 runs (5 atoms, 3 bands): from 5 s (130 irreducible k-points) to 8 s (908 irreducible k-points) on 4 vCPUs (AMD EPYC), summing to 19 s.", "Together these used 12 vCPU-minutes."]}}